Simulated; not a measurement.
{"formula": "MgAu2Zn4", "space_group": "P4_2/mnm", "property": "optical response and colour of a metal", "method": {"name": "r²SCAN", "program": "dft", "known_error": "In our tests on 21 metals, its reflectance near 633 nm missed the measured one by 4 percentage points in the median, but by 19 to 28 in copper, TiN and AuAl₂, and in an earlier test by 38 in VN."}, "notes": ["The spectrum is that of independent particles, without local fields or spin–orbit coupling. The free electrons' damping isn't calculated, but taken as 0.1 eV. The transitions between bands are smeared by 0.1 eV, and their lifetimes, which would smooth peaks and dips, are left out.", "A reflectance is a flat surface's at normal incidence, and the colour is that of its mirror reflection in daylight. They and ε are means over polarisations. The film is free-standing and has that mean ε, and the sunlight is AM1.5G. The sphere is far smaller than the wavelength, and a value for a range is a mean over photon energy. The dip is the lowest clear local minimum from 390 to 750 nm, and its place is only rough.", "r²SCAN puts the filled d bands of Au too high, so any transitions from them begin too low, in a true metal by some tenths of an eV.", "The lowest plasmon is taken as the first energy at which ε₁ rises through zero with an ε₂ under 2, or under 5 if that zero is sharp. The strongest peak of energy loss can lie far higher. Over 8 eV ε₁ often grazes zero, so the plasmon can be many eV wide, and another zero could have counted. Its energy hasn't been tested against measurement."], "structure": {"cell": {"a": 7.435, "c": 4.218}, "sites": [["Mg", "2a", 0, 0, 0], ["Au", "4f", 0.3221, 0.3221, 0], ["Zn", "8i", 0.129, 0.6163, 0]], "relaxed_in": "r²SCAN", "starting_structure": "a calculated one from the Alexandria database"}, "values": {"unscreened_plasma_energy_of_free_electrons_eV": 6.82, "least_unscreened_plasma_energy_over_polarisations_eV": 6.43, "polarisation_of_plasmon_and_onset": "along c", "lowest_plasmon_eV": 11.12, "interband_onset_eV": null, "reflectance_percent": {"450 nm": 70, "550 nm": 66, "633 nm": 65, "650 nm": 66}, "permittivity_at_633_nm": {"ε1": -9.4, "ε2": 19}, "dip_in_reflectance": {"wavelength_nm": 630, "reflectance_percent": 65}, "interband_ε2": {"0.5 eV": 85, "0.75 eV": 83, "1 eV": 41, "1.25 eV": 22, "1.5 eV": 19, "2 eV": 19, "3 eV": 11, "5 eV": 3.3}, "plasmonic_quality_−ε1/ε2_at_633_nm": 0.5, "colour_CIELAB": {"L*": 85, "a*": 1, "b*": -3, "C*": 3}, "sunlight_absorbed_by_an_opaque_piece_percent": 24, "daylight_through_a_10_nm_film_percent": 20, "width_of_hyperbolic_range_eV": 0.0, "absorption_of_a_small_sphere_in_water_um2_per_um3": {"400 to 700 nm": 13, "700 to 1350 nm": 3.0}, "mean_interband_ε2_from_800_to_2500_nm": 49}, "ground_state": {"method": "r²SCAN", "program": "dft", "energy_above_hull_meV_per_atom": 24, "magnetic_order": "none"}, "notes_on_the_results": {"notes": ["The free electrons' plasma energy is 6.82 eV (6.4 across c and 7.5 along c). The plasmon is given for light polarised along c, where the crystal conducts best. That polarisation's ε₁ first rises through zero at 7.59 eV, but with an ε₂ of 2.3 that is too damped to count as a plasmon. With such a loss a zero counts only if its width is under a fifth of its energy, and this one's width is 2.91 eV. The lowest zero that is sharp, or has little loss, is the plasmon at 11.12 eV.", "For light polarised along c, the ε₂ of the transitions between bands is already over 1 at 0.3 eV, the lowest energy that is looked at, so no onset is given. A clear window, in which it stays under 1 just above the plasmon, is looked for only where the plasmon lies under 5 eV.", "At 633 nm, by axis, ε is −6.7 + 20i across c and −15 + 16i along c. Depending on the polarisation, it reflects 61% across c and 72% along c, a contrast of 11 points.", "The absorption of a small sphere of it in water has no strong, clear peak between 0.5 and 5 eV, but rises to 158 μm² per μm³ by 5 eV. The sphere's plasmon needs ε₁ near −3.5 and a small ε₂.", "From 7.60 eV to 7.97 eV, ε₁ is negative for one polarisation and positive for another. But to count as hyperbolic it has to be larger in size than ε₂ in both, and no such range is 0.05 eV wide. Within that stretch it comes nearest at 7.76 eV, where ε is −0.44 + 2.2i across c and 0.18 + 2.6i along c."]}, "run_times": {"this_property": ["r²SCAN single point with independent-particle optics (14 atoms, 250 k-points, 168 bands, k·p interpolation between the k-points): 2.9 min on 4 vCPUs (AMD EPYC)."]}}